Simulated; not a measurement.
{"formula": "ErFe4Al9Si6", "space_group": "P4_2/nmc", "property": "Bader charges", "method": {"name": "r²SCAN, with Bader's analysis of the density", "program": "our DFT code", "known_error": "In our tests on ten compounds of lanthanides with 4f in the core, our DFT code's charge on the lanthanide was 0.03 to 0.08 e higher than VASP's, and no other element's differed by more."}, "notes": ["Sites are numbered by element in the order of the structure's list, and are given only where an element's atoms differ by 0.05 e or more.", "A Bader charge is not an oxidation state: in a salt it's usually smaller, and in an alloy it also counts how the atoms share the space.", "Our own script averages the atoms' charges, and gives any maximum of the density on a bond between two like atoms of a non-metal or metalloid to those atoms.", "Electrons between the atoms, as in an electride, count as an atom's unless the density has a maximum there.", "The remaining notes are on the crystal's structure and ground state.", "Er is calculated as trivalent, with its 4f electrons held in the core, so their moment and levels are left out. Its PAW file is pslibrary's, regenerated with an added f projector that was set by agreement with VASP."], "caution": "The crystal's structure or ground state is in some doubt; see the notes after the results.", "values": {"mean_charges_e": {"Er": 1.51, "Fe": -2.56, "Al": 1.63, "Si": -0.99}, "charges_of_unlike_sites_e": {"Fe1": -1.45, "Fe2": -3.67, "Al1": 1.44, "Al2": 1.87, "Al3": 1.31, "Al4": 1.72, "Si1": -1.31, "Si2": -0.62, "Si3": -1.04}, "mean_basin_volumes_Å3": {"Er": 14.5, "Fe": 21.2, "Al": 7.6, "Si": 18.3}}, "structure": {"origin_choice": 2, "cell": {"a": 8.584, "c": 15.049}, "sites": [["Er", "4d", 0.25, 0.25, 0.1639], ["Fe", "8f", 0.0052, 0.9948, 0.25], ["Fe", "8g", 0.25, 0.0282, 0.4999], ["Al", "4c", 0.75, 0.25, 0.5242], ["Al", "8g", 0.25, 0.068, 0.3394], ["Al", "8g", 0.25, 0.5935, 0.6475], ["Al", "16h", 0.0044, 0.5473, 0.4191], ["Si", "8g", 0.25, 0.0111, 0.8115], ["Si", "8g", 0.25, 0.1127, 0.9704], ["Si", "8g", 0.25, 0.5924, 0.1942]], "relaxed_in": "r²SCAN", "starting_structure": "a measured one from the Crystallography Open Database"}, "ground_state": {"method": "r²SCAN", "program": "our DFT code", "energy_above_hull_meV_per_atom": 0, "magnetic_order_without_4f_moments": "none"}, "notes_on_the_results": {"notes": ["The remaining notes are on the crystal's structure and ground state.", "The ground state's bands, in r²SCAN, touch or overlap only slightly, and that functional can close a real gap."]}, "run_times": {"this_property": ["Our DFT code, r²SCAN single point with Bader charges (80 atoms, 96 k-points): 2.8 min on 16 vCPUs (AMD EPYC)."]}}